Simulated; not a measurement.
{"formula": "GeVO(PO4)", "space_group": "P-1", "property": "refractive index and optical absorption", "method": {"name": "r²SCAN+U by independent particles, moved to HSE06's gap, without excitons, local fields, phonons or spin–orbit coupling", "program": "dft", "known_error": "We have no test on magnets, and in our tests on 54 other crystals with direct gaps over 1.2 eV, it missed the refractive index measured below the gap by 3% on average."}, "notes": ["In a magnet one shift for all transitions is crude, and those within an ion's own shell, which colour many such crystals, are missing.", "The onsets share the error of HSE06's gap. In our tests on seven magnetic oxides of Ti or V, HSE06's gap was 0.9 to 2.2 eV wider than the measured one.", "The remaining notes are on the crystal's structure and ground state.", "In our tests on oxides, the gap in r²SCAN with a U missed measured ones by 0.5 eV on average, and was about as often too wide as too narrow.", "r²SCAN+U can choose the wrong magnetic order, or give one to a crystal that really has none."], "caution": "Some of these results are doubtful; see the notes after them.", "structure": {"cell": {"a": 5.238, "b": 6.529, "c": 6.826, "alpha": 112.48, "beta": 107.46, "gamma": 95.79}, "sites": [["Ge", "2i", 0.1555, 0.274, 0.0178], ["V", "2i", 0.3366, 0.8597, 0.7437], ["P", "2i", 0.3289, 0.3081, 0.6063], ["O", "2i", 0.0681, 0.2722, 0.4109], ["O", "2i", 0.274, 0.1689, 0.7372], ["O", "2i", 0.2782, 0.0208, 0.0372], ["O", "2i", 0.4369, 0.7585, 0.4727], ["O", "2i", 0.4216, 0.5654, 0.7828]], "relaxed_in": "r²SCAN+U (U = 1 eV on V)", "starting_structure": "a calculated one from the Open Quantum Materials Database"}, "values": {"refractive_index_at_long_wavelengths": 1.89, "electronic_permittivity": 3.57, "refractive_index_at_589_nm": 1.93, "refractive_index_at_589_nm_by_polarisation": {"at 11° from b": 1.86, "at 34° from c": 1.95, "at 10° from a": 1.98}, "birefringence_at_long_wavelengths": 0.099, "birefringence_at_589_nm": 0.116, "abbe_number": 26, "onset_of_direct_absorption_at_1_per_μm_eV": 3.01, "onset_above_band_gap_eV": 0.05, "onset_of_direct_absorption_at_10_per_μm_eV": 5.41, "direct_absorption_at_589_nm_per_μm": 0, "efficiency_of_an_ideal_solar_cell_0.5_μm_thick_by_direct_absorption_percent": 3.5}, "ground_state": {"method": "r²SCAN+U", "program": "dft", "energy_above_hull_meV_per_atom": 45, "magnetic_order": "antiferromagnetic"}, "notes_on_the_results": {"notes": ["Every transition is moved up by 1.43 eV, which makes the least direct gap 2.98 eV, as in HSE06. That is also its band gap, to within 0.02 eV.", "The transition across r²SCAN+U's least direct gap is forbidden or nearly so: its Kane energy 2|p|²/m is under 0.01 eV. No transition at that point up to 3.0 eV higher has a mean Kane energy of 1 eV.", "Some polarisation reaches 1 per μm at 2.99 eV, but from 3.80 to 4.01 eV none does, and only at 4.21 eV do they all. The first polarisation lies at 57° from a and the last at 37° from b, 79° apart. In between, the strongest absorption falls back to 0.09 per μm, at 3.94 eV.", "Up to 10 eV, the mean ε₂, smoothed, has peaks of 0.30 at 3.1 eV, 0.28 at 4.4 eV and 6.1 at 8.0 eV.", "Sunlight (AM1.5G) offers 2.1 mA/cm² above the band gap of 2.96 eV, of which a film 500 nm thick on a mirror, with no reflection at its front, absorbs 1.4. With only the radiative loss of a perfect absorber with that gap, a film's efficiency would be 3.5%.", "A weaker band lies below the main absorption, and the onset at 1 per μm may be either's."]}, "run_times": {"this_property": ["HSE06 single point with band energies (32 atoms, 24 k-points, bands at 6 k-points, spin-polarised): 76 s on 16 vCPUs (AMD EPYC).", "r²SCAN+U single point with independent-particle optics, 2 runs (32 atoms, 105 k-points, spin-polarised): 85 s (1 k-point for the optics, 64 empty bands) and 86 min (109 empty bands) on 16 vCPUs (AMD EPYC).", "Together these used 24 vCPU-hours."]}}